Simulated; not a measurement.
{"formula": "KNbB2O6", "space_group": "Pmn2_1", "property": "spin–orbit splittings at the band edges", "method": {"name": "r²SCAN with spin–orbit coupling", "program": "dft", "known_error": "In our tests on 11 semiconductors with no atom heavier than tellurium, r²SCAN's split-off energies were typically 5% under the measured ones (in Carrier and Wei, arXiv:cond-mat/0403409), while its gaps are usually too narrow, and its spin splittings have had only one test against measurement (Sakano et al., arXiv:1205.3005)."}, "notes": ["The bands, and so the gap, were made self-consistent with spin–orbit coupling, with no atom moved.", "Coordinates of k are in the reciprocal axes of the conventional cell.", "The remaining notes are on the crystal's structure and ground state.", "In a wide-gap oxide of Ti, V, Nb, Ta, Mo or W, the gap in r²SCAN is typically 0 to 15% below the measured edge of absorption, by our tests."], "caution": "The crystal's structure or ground state is in some doubt; see the notes after the results.", "structure": {"cell": {"a": 7.423, "b": 3.975, "c": 9.182}, "sites": [["K", "2a", 0, 0.0192, 0], ["Nb", "2a", 0, 0.2876, 0.3931], ["B", "4b", 0.1659, 0.5168, 0.6822], ["O", "2a", 0, 0.5461, 0.7538], ["O", "2a", 0, 0.8369, 0.3935], ["O", "4b", 0.1828, 0.3559, 0.5531], ["O", "4b", 0.1913, 0.3342, 0.2474]], "relaxed_in": "r²SCAN", "starting_structure": "a calculated one from the Materials Project"}, "values": {"r²SCAN_gap_without_the_coupling_eV": 3.9, "r²SCAN_gap_with_the_coupling_eV": 3.89, "valence_top_at": "zone-boundary point k = (0, 0.5, 0)", "conduction_bottom_at": "near k = (0.04, 0, 0)", "valence_spin_splitting_meV": 0, "valence_spin_splitting_coefficient_α_eV_Å": "under 0.05", "conduction_spin_splitting_meV": 7, "conduction_spin_splitting_coefficient_α_eV_Å": 0.09}, "ground_state": {"method": "r²SCAN", "program": "dft", "energy_above_hull_meV_per_atom": 10, "magnetic_order": "none"}, "notes_on_the_results": {"notes": ["Without the coupling, the valence edge at the zone-boundary point k = (0, 0.5, 0) has three levels within 183 meV. With it, the second pair of levels there lies 27 meV lower than the first, and the third 188 meV lower. The closest fit to one threefold level has a split-off energy of 32 meV. That doesn't count as a value, since unrelated levels can fit so small an energy by chance.", "Without the coupling, the conduction edge isn't a threefold level that lies clear of the other bands, so it gets no split-off energy.", "Spins at the valence edge: the band's two branches lie within 1 meV of each other. Near the zone-boundary point k = (0, 0.5, 0) they have no splitting that is linear in k, or one with a coefficient under 0.05 eV Å. The fit gives about 0.039, which is too small to be resolved here.", "Spins at the conduction edge: the band's two branches lie 6.7 meV apart. The edge lies 0.035 Å⁻¹ from Γ, where time reversal makes them meet, and 1.6 meV lower than the band there. Near Γ they part by 2αk, with a linear coefficient α of 0.09 eV Å along [1 0 0] and next to nothing across it. The spins keep mostly to one axis, along [0 1 0]. Their component along it makes up 100% of their squared length, with each direction of k weighted by its splitting squared. Rashba's pattern makes up 45% of the spins' squared length, with the same weights.", "The remaining notes are on the crystal's structure and ground state.", "The crystal's relaxation moved far from the starting structure."]}, "run_times": {"this_property": ["r²SCAN+SOC single point with band energies (20 atoms, 40 k-points, with a search for the band edges over many further k-points): 71 s on 16 vCPUs (Intel Xeon)."]}}